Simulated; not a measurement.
{"formula": "KGdP4O12", "space_group": "C2/c", "property": "infrared spectrum", "method": {"name": "r²SCAN, from the harmonic vibrations at Γ and the Born charges, with those charges from Berry phases, and with the electronic permittivity in HSE06", "program": "dft", "known_error": "In our tests of r²SCAN on 200 measured infrared and Raman lines of 41 crystals, half of the frequencies were within 1.6% and nine in ten within 7%, soft ones worst, but no intensity was compared with a measurement; none of those tests was on a magnet."}, "notes": ["In our tests HSE06's electronic permittivity was 5% below the measured one in MnO, and 7 to 25% below PBEsol+U's in four oxides.", "By symmetry, the optical modes are 26Ag + 28Bg, seen in Raman spectra alone; and 25Au + 26Bu, seen in infrared spectra alone.", "Only a few kinds of bond are examined in naming a mode's motion, so it may also stretch others.", "The lines are at their harmonic, transverse frequencies. Stability away from Γ wasn't calculated. Intensities are areas, averaged over directions and for a mole of the formula as it's written. A relative one has the largest as 100, and is null where symmetry forbids the line. Brackets give the direction of the field that is absorbed. Only the main shares of the kinetic energy are given.", "The remaining notes are on the crystal's structure and ground state.", "The gap in r²SCAN is typically 20 to 30% too narrow, by our tests.", "r²SCAN can choose the wrong magnetic order, or give one to a crystal that really has none."], "caution": "Some of these results are doubtful; see the notes after them.", "values": {"infrared_active_lines": 51, "strongest_line_cm-1": 986, "its_intensity_km_per_mol": 2083, "total_intensity_km_per_mol": 13091, "highest_polar_longitudinal_frequency_cm-1": 1352, "lines": [{"frequency_cm-1": 11, "symmetry": "Bu (⊥ b)", "relative_intensity": 2, "raman_active": false, "kinetic_energy": "K 69%, O 19%"}, {"frequency_cm-1": 41, "symmetry": "Bg", "relative_intensity": null, "raman_active": true, "kinetic_energy": "K 98%"}, {"frequency_cm-1": 82, "symmetry": "Bg", "relative_intensity": null, "raman_active": true, "kinetic_energy": "O 62%, Gd 25%"}, {"frequency_cm-1": 88, "symmetry": "Au (∥ b)", "relative_intensity": 0, "raman_active": false, "kinetic_energy": "O 57%, P 31%", "motion": "shifts P₄O₁₂ groups"}, {"frequency_cm-1": 90, "symmetry": "Ag", "relative_intensity": null, "raman_active": true, "kinetic_energy": "O 57%, K 19%, P 16%"}, {"frequency_cm-1": 91, "symmetry": "Ag", "relative_intensity": null, "raman_active": true, "kinetic_energy": "O 65%, K 15%"}, {"frequency_cm-1": 96, "symmetry": "Bu (⊥ b)", "relative_intensity": 0, "raman_active": false, "kinetic_energy": "O 47%, P 26%, K 24%", "motion": "shifts P₄O₁₂ groups"}, {"frequency_cm-1": 106, "symmetry": "Bg", "relative_intensity": null, "raman_active": true, "kinetic_energy": "K 69%, O 20%"}, {"frequency_cm-1": 112, "symmetry": "Ag", "relative_intensity": null, "raman_active": true, "kinetic_energy": "Gd 56%, O 34%"}, {"frequency_cm-1": 115, "symmetry": "Bu (⊥ b)", "relative_intensity": 0, "raman_active": false, "kinetic_energy": "K 74%"}, {"frequency_cm-1": 119, "symmetry": "Bg", "relative_intensity": null, "raman_active": true, "kinetic_energy": "Gd 78%, O 18%"}, {"frequency_cm-1": 132, "symmetry": "Ag", "relative_intensity": null, "raman_active": true, "kinetic_energy": "O 67%, K 18%"}, {"frequency_cm-1": 132, "symmetry": "Au (∥ b)", "relative_intensity": 5, "raman_active": false, "kinetic_energy": "K 48%, O 37%"}, {"frequency_cm-1": 134, "symmetry": "Bg", "relative_intensity": null, "raman_active": true, "kinetic_energy": "O 62%, Gd 20%, P 16%"}, {"frequency_cm-1": 140, "symmetry": "Au (∥ b)", "relative_intensity": 0, "raman_active": false, "kinetic_energy": "O 35%, Gd 30%, K 21%"}, {"frequency_cm-1": 151, "symmetry": "Ag", "relative_intensity": null, "raman_active": true, "kinetic_energy": "K 42%, O 38%, P 17%"}, {"frequency_cm-1": 153, "symmetry": "Bg", "relative_intensity": null, "raman_active": true, "kinetic_energy": "O 57%, P 18%"}, {"frequency_cm-1": 155, "symmetry": "Bg", "relative_intensity": null, "raman_active": true, "kinetic_energy": "O 72%"}, {"frequency_cm-1": 156, "symmetry": "Au (∥ b)", "relative_intensity": 2, "raman_active": false, "kinetic_energy": "O 57%, P 30%", "motion": "shifts P₄O₁₂ groups"}, {"frequency_cm-1": 157, "symmetry": "Bu (⊥ b)", "relative_intensity": 6, "raman_active": false, "kinetic_energy": "O 61%, Gd 28%"}, {"frequency_cm-1": 163, "symmetry": "Ag", "relative_intensity": null, "raman_active": true, "kinetic_energy": "O 70%, P 25%", "motion": "turns P₄O₁₂ groups"}, {"frequency_cm-1": 166, "symmetry": "Bu (⊥ b)", "relative_intensity": 10, "raman_active": false, "kinetic_energy": "O 45%, Gd 39%"}, {"frequency_cm-1": 171, "symmetry": "Bu (⊥ b)", "relative_intensity": 9, "raman_active": false, "kinetic_energy": "Gd 48%, O 39%"}, {"frequency_cm-1": 175, "symmetry": "Bu (⊥ b)", "relative_intensity": 1, "raman_active": false, "kinetic_energy": "O 79%", "motion": "bends P₄O₁₂ groups"}, {"frequency_cm-1": 176, "symmetry": "Au (∥ b)", "relative_intensity": 2, "raman_active": false, "kinetic_energy": "O 63%, Gd 21%"}, {"frequency_cm-1": 182, "symmetry": "Bg", "relative_intensity": null, "raman_active": true, "kinetic_energy": "O 75%, P 18%", "motion": "turns P₄O₁₂ groups"}, {"frequency_cm-1": 187, "symmetry": "Ag", "relative_intensity": null, "raman_active": true, "kinetic_energy": "O 76%", "motion": "bends P₄O₁₂ groups"}, {"frequency_cm-1": 197, "symmetry": "Bg", "relative_intensity": null, "raman_active": true, "kinetic_energy": "O 43%, Gd 37%"}, {"frequency_cm-1": 200, "symmetry": "Au (∥ b)", "relative_intensity": 1, "raman_active": false, "kinetic_energy": "O 89%", "motion": "bends P₄O₁₂ groups"}, {"frequency_cm-1": 214, "symmetry": "Bg", "relative_intensity": null, "raman_active": true, "kinetic_energy": "O 90%", "motion": "bends P₄O₁₂ groups"}, {"frequency_cm-1": 215, "symmetry": "Bu (⊥ b)", "relative_intensity": 3, "raman_active": false, "kinetic_energy": "O 88%", "motion": "bends P₄O₁₂ groups"}, {"frequency_cm-1": 230, "symmetry": "Au (∥ b)", "relative_intensity": 0, "raman_active": false, "kinetic_energy": "O 89%", "motion": "bends P₄O₁₂ groups"}, {"frequency_cm-1": 230, "symmetry": "Ag", "relative_intensity": null, "raman_active": true, "kinetic_energy": "O 89%", "motion": "bends P₄O₁₂ groups"}, {"frequency_cm-1": 237, "symmetry": "Ag", "relative_intensity": null, "raman_active": true, "kinetic_energy": "O 68%, P 28%", "motion": "bends P₄O₁₂ groups"}, {"frequency_cm-1": 247, "symmetry": "Bg", "relative_intensity": null, "raman_active": true, "kinetic_energy": "O 66%, P 33%", "motion": "bends P₄O₁₂ groups"}, {"frequency_cm-1": 256, "symmetry": "Bu (⊥ b)", "relative_intensity": 0, "raman_active": false, "kinetic_energy": "O 97%", "motion": "bends P₄O₁₂ groups"}, {"frequency_cm-1": 262, "symmetry": "Au (∥ b)", "relative_intensity": 0, "raman_active": false, "kinetic_energy": "O 99%", "motion": "bends P₄O₁₂ groups"}, {"frequency_cm-1": 309, "symmetry": "Au (∥ b)", "relative_intensity": 0, "raman_active": false, "kinetic_energy": "O 96%", "motion": "bends P₄O₁₂ groups"}, {"frequency_cm-1": 310, "symmetry": "Bu (⊥ b)", "relative_intensity": 0, "raman_active": false, "kinetic_energy": "O 95%", "motion": "bends P₄O₁₂ groups"}, {"frequency_cm-1": 313, "symmetry": "Bu (⊥ b)", "relative_intensity": 2, "raman_active": false, "kinetic_energy": "O 88%", "motion": "bends P₄O₁₂ groups"}, {"frequency_cm-1": 318, "symmetry": "Au (∥ b)", "relative_intensity": 0, "raman_active": false, "kinetic_energy": "O 86%", "motion": "bends P₄O₁₂ groups"}, {"frequency_cm-1": 321, "symmetry": "Bg", "relative_intensity": null, "raman_active": true, "kinetic_energy": "O 84%, P 16%", "motion": "bends P₄O₁₂ groups"}, {"frequency_cm-1": 326, "symmetry": "Ag", "relative_intensity": null, "raman_active": true, "kinetic_energy": "O 85%", "motion": "bends P₄O₁₂ groups"}, {"frequency_cm-1": 337, "symmetry": "Bu (⊥ b)", "relative_intensity": 5, "raman_active": false, "kinetic_energy": "O 92%", "motion": "bends P₄O₁₂ groups"}, {"frequency_cm-1": 339, "symmetry": "Bg", "relative_intensity": null, "raman_active": true, "kinetic_energy": "O 86%", "motion": "bends P₄O₁₂ groups"}, {"frequency_cm-1": 343, "symmetry": "Ag", "relative_intensity": null, "raman_active": true, "kinetic_energy": "O 88%", "motion": "bends P₄O₁₂ groups"}, {"frequency_cm-1": 348, "symmetry": "Au (∥ b)", "relative_intensity": 0, "raman_active": false, "kinetic_energy": "O 93%", "motion": "bends P₄O₁₂ groups"}, {"frequency_cm-1": 357, "symmetry": "Bg", "relative_intensity": null, "raman_active": true, "kinetic_energy": "O 87%", "motion": "bends P₄O₁₂ groups"}, {"frequency_cm-1": 365, "symmetry": "Ag", "relative_intensity": null, "raman_active": true, "kinetic_energy": "O 81%, P 18%", "motion": "bends P₄O₁₂ groups"}, {"frequency_cm-1": 388, "symmetry": "Bu (⊥ b)", "relative_intensity": 1, "raman_active": false, "kinetic_energy": "O 92%", "motion": "bends P₄O₁₂ groups"}, {"frequency_cm-1": 392, "symmetry": "Au (∥ b)", "relative_intensity": 3, "raman_active": false, "kinetic_energy": "O 90%", "motion": "bends P₄O₁₂ groups"}, {"frequency_cm-1": 398, "symmetry": "Ag", "relative_intensity": null, "raman_active": true, "kinetic_energy": "O 77%, P 23%", "motion": "bends P₄O₁₂ groups"}, {"frequency_cm-1": 399, "symmetry": "Bg", "relative_intensity": null, "raman_active": true, "kinetic_energy": "O 74%, P 24%", "motion": "bends P₄O₁₂ groups"}, {"frequency_cm-1": 456, "symmetry": "Bg", "relative_intensity": null, "raman_active": true, "kinetic_energy": "O 86%", "motion": "bends P₄O₁₂ groups"}, {"frequency_cm-1": 458, "symmetry": "Ag", "relative_intensity": null, "raman_active": true, "kinetic_energy": "O 86%", "motion": "bends P₄O₁₂ groups"}, {"frequency_cm-1": 463, "symmetry": "Bg", "relative_intensity": null, "raman_active": true, "kinetic_energy": "O 62%, P 38%", "motion": "bends P₄O₁₂ groups"}, {"frequency_cm-1": 464, "symmetry": "Ag", "relative_intensity": null, "raman_active": true, "kinetic_energy": "O 61%, P 39%", "motion": "bends P₄O₁₂ groups"}, {"frequency_cm-1": 469, "symmetry": "Bu (⊥ b)", "relative_intensity": 1, "raman_active": false, "kinetic_energy": "O 72%, P 28%", "motion": "bends P₄O₁₂ groups"}, {"frequency_cm-1": 470, "symmetry": "Au (∥ b)", "relative_intensity": 1, "raman_active": false, "kinetic_energy": "O 72%, P 27%", "motion": "bends P₄O₁₂ groups"}, {"frequency_cm-1": 474, "symmetry": "Bu (⊥ b)", "relative_intensity": 26, "raman_active": false, "kinetic_energy": "O 70%, P 30%", "motion": "bends P₄O₁₂ groups"}, {"frequency_cm-1": 476, "symmetry": "Au (∥ b)", "relative_intensity": 9, "raman_active": false, "kinetic_energy": "O 66%, P 34%", "motion": "bends P₄O₁₂ groups"}, {"frequency_cm-1": 492, "symmetry": "Bg", "relative_intensity": null, "raman_active": true, "kinetic_energy": "O 74%, P 26%", "motion": "bends P₄O₁₂ groups"}, {"frequency_cm-1": 494, "symmetry": "Ag", "relative_intensity": null, "raman_active": true, "kinetic_energy": "O 73%, P 26%", "motion": "bends P₄O₁₂ groups"}, {"frequency_cm-1": 495, "symmetry": "Bu (⊥ b)", "relative_intensity": 0, "raman_active": false, "kinetic_energy": "O 72%, P 27%", "motion": "bends P₄O₁₂ groups"}, {"frequency_cm-1": 498, "symmetry": "Au (∥ b)", "relative_intensity": 32, "raman_active": false, "kinetic_energy": "O 71%, P 29%", "motion": "bends P₄O₁₂ groups"}, {"frequency_cm-1": 533, "symmetry": "Bu (⊥ b)", "relative_intensity": 5, "raman_active": false, "kinetic_energy": "O 70%, P 30%", "motion": "bends P₄O₁₂ groups"}, {"frequency_cm-1": 537, "symmetry": "Au (∥ b)", "relative_intensity": 4, "raman_active": false, "kinetic_energy": "O 73%, P 27%", "motion": "bends P₄O₁₂ groups"}, {"frequency_cm-1": 546, "symmetry": "Bg", "relative_intensity": null, "raman_active": true, "kinetic_energy": "O 80%, P 19%", "motion": "bends P₄O₁₂ groups"}, {"frequency_cm-1": 547, "symmetry": "Ag", "relative_intensity": null, "raman_active": true, "kinetic_energy": "O 81%, P 19%", "motion": "bends P₄O₁₂ groups"}, {"frequency_cm-1": 572, "symmetry": "Au (∥ b)", "relative_intensity": 0, "raman_active": false, "kinetic_energy": "O 70%, P 30%", "motion": "bends P₄O₁₂ groups"}, {"frequency_cm-1": 573, "symmetry": "Bu (⊥ b)", "relative_intensity": 11, "raman_active": false, "kinetic_energy": "O 71%, P 29%", "motion": "bends P₄O₁₂ groups"}, {"frequency_cm-1": 577, "symmetry": "Bg", "relative_intensity": null, "raman_active": true, "kinetic_energy": "O 81%, P 19%", "motion": "bends P₄O₁₂ groups"}, {"frequency_cm-1": 579, "symmetry": "Ag", "relative_intensity": null, "raman_active": true, "kinetic_energy": "O 79%, P 21%", "motion": "bends P₄O₁₂ groups"}, {"frequency_cm-1": 674, "symmetry": "Bg", "relative_intensity": null, "raman_active": true, "kinetic_energy": "O 57%, P 43%", "motion": "stretches P–O symmetrically"}, {"frequency_cm-1": 677, "symmetry": "Ag", "relative_intensity": null, "raman_active": true, "kinetic_energy": "O 59%, P 41%", "motion": "stretches P–O symmetrically"}, {"frequency_cm-1": 691, "symmetry": "Bu (⊥ b)", "relative_intensity": 6, "raman_active": false, "kinetic_energy": "P 62%, O 38%", "motion": "stretches P–O"}, {"frequency_cm-1": 701, "symmetry": "Au (∥ b)", "relative_intensity": 14, "raman_active": false, "kinetic_energy": "P 60%, O 40%", "motion": "stretches P–O"}, {"frequency_cm-1": 724, "symmetry": "Bu (⊥ b)", "relative_intensity": 13, "raman_active": false, "kinetic_energy": "P 51%, O 49%", "motion": "stretches P–O"}, {"frequency_cm-1": 744, "symmetry": "Au (∥ b)", "relative_intensity": 0, "raman_active": false, "kinetic_energy": "O 54%, P 46%", "motion": "stretches P–O"}, {"frequency_cm-1": 793, "symmetry": "Bg", "relative_intensity": null, "raman_active": true, "kinetic_energy": "P 71%, O 29%", "motion": "stretches P–O"}, {"frequency_cm-1": 810, "symmetry": "Ag", "relative_intensity": null, "raman_active": true, "kinetic_energy": "P 70%, O 30%", "motion": "stretches P–O"}, {"frequency_cm-1": 912, "symmetry": "Ag", "relative_intensity": null, "raman_active": true, "kinetic_energy": "O 88%", "motion": "stretches P–O antisymmetrically"}, {"frequency_cm-1": 912, "symmetry": "Bg", "relative_intensity": null, "raman_active": true, "kinetic_energy": "O 88%", "motion": "stretches P–O antisymmetrically"}, {"frequency_cm-1": 986, "symmetry": "Au (∥ b)", "relative_intensity": 100, "raman_active": false, "kinetic_energy": "O 79%, P 21%", "motion": "stretches P–O"}, {"frequency_cm-1": 994, "symmetry": "Bu (⊥ b)", "relative_intensity": 19, "raman_active": false, "kinetic_energy": "O 81%, P 19%", "motion": "stretches P–O"}, {"frequency_cm-1": 1009, "symmetry": "Au (∥ b)", "relative_intensity": 18, "raman_active": false, "kinetic_energy": "O 79%, P 21%", "motion": "stretches P–O"}, {"frequency_cm-1": 1014, "symmetry": "Bu (⊥ b)", "relative_intensity": 99, "raman_active": false, "kinetic_energy": "O 80%, P 20%", "motion": "stretches P–O"}, {"frequency_cm-1": 1053, "symmetry": "Bg", "relative_intensity": null, "raman_active": true, "kinetic_energy": "O 81%, P 19%", "motion": "stretches P–O"}, {"frequency_cm-1": 1059, "symmetry": "Ag", "relative_intensity": null, "raman_active": true, "kinetic_energy": "O 88%", "motion": "stretches P–O"}, {"frequency_cm-1": 1072, "symmetry": "Bg", "relative_intensity": null, "raman_active": true, "kinetic_energy": "O 87%", "motion": "stretches P–O symmetrically"}, {"frequency_cm-1": 1078, "symmetry": "Ag", "relative_intensity": null, "raman_active": true, "kinetic_energy": "O 79%, P 21%", "motion": "stretches P–O symmetrically"}, {"frequency_cm-1": 1111, "symmetry": "Au (∥ b)", "relative_intensity": 3, "raman_active": false, "kinetic_energy": "O 79%, P 21%", "motion": "stretches P–O"}, {"frequency_cm-1": 1113, "symmetry": "Bu (⊥ b)", "relative_intensity": 0, "raman_active": false, "kinetic_energy": "O 79%, P 21%", "motion": "stretches P–O"}, {"frequency_cm-1": 1119, "symmetry": "Bu (⊥ b)", "relative_intensity": 21, "raman_active": false, "kinetic_energy": "O 79%, P 21%", "motion": "stretches P–O"}, {"frequency_cm-1": 1123, "symmetry": "Au (∥ b)", "relative_intensity": 8, "raman_active": false, "kinetic_energy": "O 79%, P 21%", "motion": "stretches P–O"}, {"frequency_cm-1": 1155, "symmetry": "Bg", "relative_intensity": null, "raman_active": true, "kinetic_energy": "O 70%, P 30%", "motion": "stretches P–O symmetrically"}, {"frequency_cm-1": 1180, "symmetry": "Ag", "relative_intensity": null, "raman_active": true, "kinetic_energy": "O 70%, P 30%", "motion": "stretches P–O symmetrically"}, {"frequency_cm-1": 1221, "symmetry": "Ag", "relative_intensity": null, "raman_active": true, "kinetic_energy": "O 55%, P 45%", "motion": "stretches P–O antisymmetrically"}, {"frequency_cm-1": 1228, "symmetry": "Bu (⊥ b)", "relative_intensity": 75, "raman_active": false, "kinetic_energy": "O 55%, P 45%", "motion": "stretches P–O antisymmetrically"}, {"frequency_cm-1": 1235, "symmetry": "Bg", "relative_intensity": null, "raman_active": true, "kinetic_energy": "O 55%, P 45%", "motion": "stretches P–O antisymmetrically"}, {"frequency_cm-1": 1246, "symmetry": "Ag", "relative_intensity": null, "raman_active": true, "kinetic_energy": "O 55%, P 45%", "motion": "stretches P–O antisymmetrically"}, {"frequency_cm-1": 1246, "symmetry": "Au (∥ b)", "relative_intensity": 15, "raman_active": false, "kinetic_energy": "O 56%, P 44%", "motion": "stretches P–O antisymmetrically"}, {"frequency_cm-1": 1261, "symmetry": "Bu (⊥ b)", "relative_intensity": 90, "raman_active": false, "kinetic_energy": "O 55%, P 45%", "motion": "stretches P–O antisymmetrically"}, {"frequency_cm-1": 1268, "symmetry": "Bg", "relative_intensity": null, "raman_active": true, "kinetic_energy": "O 55%, P 45%", "motion": "stretches P–O antisymmetrically"}, {"frequency_cm-1": 1352, "symmetry": "Au (∥ b)", "relative_intensity": 0, "raman_active": false, "kinetic_energy": "O 55%, P 45%", "motion": "stretches P–O antisymmetrically"}]}, "structure": {"cell": {"a": 7.847, "b": 12.37, "c": 10.522, "beta": 110.78}, "sites": [["K", "4e", 0, 0.1837, 0.25], ["Gd", "4e", 0, 0.8805, 0.25], ["P", "8f", 0.0422, 0.3285, 0.9991], ["P", "8f", 0.2179, 0.4771, 0.4399], ["O", "8f", 0.0588, 0.2429, 0.5983], ["O", "8f", 0.0688, 0.428, 0.9125], ["O", "8f", 0.0948, 0.3722, 0.4293], ["O", "8f", 0.1491, 0.0126, 0.4184], ["O", "8f", 0.2117, 0.2989, 0.1138], ["O", "8f", 0.2196, 0.0264, 0.6771]], "relaxed_in": "r²SCAN", "starting_structure": "a measured one from the Crystallography Open Database"}, "ground_state": {"method": "r²SCAN", "program": "dft", "energy_above_hull_meV_per_atom": 0, "magnetic_order": "ferromagnetic", "kind_of_order_is_decided_in_this_method": false}, "notes_on_the_results": {"notes": ["The second strongest line, at 1014 cm⁻¹, is 99% as strong as the strongest, so a small error could make them change places.", "The Born charges, as means over directions and each element's atoms, are 1.25 for K, 4.16 for Gd, 3.63 for P and −1.66 for O. A line's dipole needn't follow from the mean Born charges, since their principal values run from −3.37 to −0.90 for O.", "The polar mode at 11 cm⁻¹ is so soft that a small error in the forces would move it far.", "The lowest vibration at Γ, at 11 cm⁻¹, is too near zero to tell whether the crystal would distort.", "The remaining notes are on the crystal's structure and ground state.", "The magnetic order is undecided, since the lowest states are too close to rank with confidence."]}, "run_times": {"this_property": ["r²SCAN finite-difference Γ-point phonons with their ground state (36 atoms, 24 k-points, spin-polarised): 22 min on 16 vCPUs (Intel Xeon).", "r²SCAN single point with Berry-phase polarisation, 57 runs (36 atoms, 48 k-points, spin-polarised): 23 s to 1.9 min each on 16 vCPUs, summing to 61 min.", "HSE06 single point (36 atoms, 9 k-points, spin-polarised): 62 s on 16 vCPUs (Intel Xeon).", "HSE06 DFPT permittivity and Born charges with their ground state (36 atoms, 9 k-points, further k-points of its own for the field's response, spin-polarised): 10 min on 32 vCPUs (Intel Xeon).", "Together these used 28 vCPU-hours."]}}